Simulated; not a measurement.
{"formula": "Y3Ag3In8", "space_group": "Immm", "property": "electric field gradients and quadrupole couplings", "method": {"name": "r²SCAN", "program": "dft", "known_error": "In our tests on 74 crystals, 83 quadrupole couplings of various elements lay typically 10% from the measured ones, and within 25% four times in five, though small ones can be far off."}, "notes": ["The gradients are for atoms at rest. Vzz is the tensor's principal value of largest size. A coupling is the size of eQVzz/h, for the isotope's tabulated quadrupole moment Q (Stone, IAEA, INDC(NDS)-0833, 2021). A site's number counts its element's sites in the structure's order.", "Spin–orbit coupling is left out, which can move the gradients at and beside In. In our tests it moved some heavy elements' by next to nothing, and Bi's in Bi₂Se₃ by over half."], "caution": "Some of these results are doubtful; see the notes after them.", "values": {"sites": {"Y1": {"Vzz_1e21_V_per_m2": 4.8, "asymmetry": 0.28}, "Y2": {"Vzz_1e21_V_per_m2": -2.82, "asymmetry": 0.84}, "Ag1": {"Vzz_1e21_V_per_m2": -2.58, "asymmetry": 0.31}, "Ag2": {"Vzz_1e21_V_per_m2": 0.84, "asymmetry": 0.96}, "In1": {"Vzz_1e21_V_per_m2": 5.84, "asymmetry": 0.41, "Vzz_axis": "at 39° to its shortest bond (to Ag)", "isotope": "115In", "quadrupole_coupling_size_MHz": 109, "highest_NQR_line_MHz": 17.9}, "In2": {"Vzz_1e21_V_per_m2": -5.25, "asymmetry": 0.62, "Vzz_axis": "along a", "isotope": "115In", "quadrupole_coupling_size_MHz": 98.1, "highest_NQR_line_MHz": 15.8}}}, "structure": {"cell": {"a": 4.639, "b": 10.64, "c": 13.299}, "sites": [["Y", "2a", 0, 0, 0], ["Y", "4i", 0, 0, 0.2925], ["Ag", "2d", 0.5, 0, 0.5], ["Ag", "4h", 0, 0.1579, 0.5], ["In", "8l", 0, 0.2974, 0.1384], ["In", "8l", 0, 0.3653, 0.3588]], "relaxed_in": "r²SCAN", "starting_structure": "a guess, made by putting other elements into a known structure and scaling its cell"}, "ground_state": {"method": "r²SCAN", "program": "dft", "energy_above_hull_meV_per_atom": 52, "magnetic_order": "none"}, "notes_on_the_results": {"notes": ["By Löwdin's projections, In1's p orbital along the axis of Vzz holds 0.71 electrons, and the two across it 0.80 each on average; In2's p orbital along the axis of Vzz holds 0.82 electrons, and the two across it 0.76 each on average. These counts move charge from anions to cations, so they compare only between sites with like neighbours, and to about 0.03 electron. In our tests an imbalance of under 0.2 electron followed the gradient poorly.", "At Y1, Y2, Ag1 and Ag2, a coarser mesh of k-points may change the gradient by up to a quarter, or by 0.04 × 10²¹ V/m² where it is small.", "Where the asymmetry is near 1, Vzz's sign and axis say little."]}, "run_times": {"this_property": ["r²SCAN single point with electric field gradients, 2 runs (14 atoms): 9 s (288 k-points) and 27 s (576 k-points) on 16 vCPUs.", "r²SCAN single point (14 atoms, 288 k-points): 20 s on 16 vCPUs (Intel Xeon).", "Together these used 15 vCPU-minutes."]}}